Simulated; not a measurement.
{"formula": "NaSmS2", "space_group": "R-3m", "property": "infrared spectrum", "method": {"name": "r²SCAN, from the harmonic vibrations at Γ and the Born charges", "program": "our DFT code", "known_error": "In our tests of r²SCAN on 200 measured infrared and Raman lines of 41 crystals, half of the frequencies were within 1.6% and nine in ten within 7%, soft ones worst, but no intensity was compared with a measurement; none of those tests used our PAW files with 4f in the core."}, "notes": ["By symmetry, the optical modes are A1g + Eg, seen in Raman spectra alone; and 2A2u + 2Eu, seen in infrared spectra alone.", "Only a few kinds of bond are examined in naming a mode's motion, so it may also stretch others.", "The lines are at their harmonic, transverse frequencies. Stability away from Γ wasn't calculated. Intensities are areas, averaged over directions and for a mole of the formula as it's written. A relative one has the largest as 100, and is null where symmetry forbids the line. Brackets give the direction of the field that is absorbed. Only the main shares of the kinetic energy are given.", "The remaining notes are on the crystal's structure and ground state.", "Sm is calculated as trivalent, with its 4f electrons held in the core, so their moment and levels are left out. Its PAW file is pslibrary's, regenerated with an added f projector that was set by agreement with VASP.", "Sm's empty 4f level may really lie below the conduction band, and narrow the gap.", "The gap in r²SCAN is usually too narrow, unless a real 4f level lies inside it."], "caution": "The crystal's structure or ground state is in some doubt; see the notes after the results.", "structure": {"cell": {"a": 4.063, "c": 19.901}, "sites": [["Na", "3a", 0, 0, 0], ["Sm", "3b", 0, 0, 0.5], ["S", "6c", 0, 0, 0.2443]], "relaxed_in": "r²SCAN", "starting_structure": "a calculated one from the Materials Project"}, "values": {"infrared_active_lines": 4, "strongest_line_cm-1": 179, "its_intensity_km_per_mol": 1239, "total_intensity_km_per_mol": 1604, "highest_polar_longitudinal_frequency_cm-1": 308, "lines": [{"frequency_cm-1": 117, "symmetry": "Eu (⊥ c)", "relative_intensity": 1, "raman_active": false, "kinetic_energy": "Na 76%, Sm 21%"}, {"frequency_cm-1": 175, "symmetry": "A2u (∥ c)", "relative_intensity": 18, "raman_active": false, "kinetic_energy": "Na 83%, S 16%", "motion": "stretches Na–S"}, {"frequency_cm-1": 179, "symmetry": "Eu (⊥ c)", "relative_intensity": 100, "raman_active": false, "kinetic_energy": "S 70%, Sm 16%", "motion": "stretches Sm–S and Na–S"}, {"frequency_cm-1": 215, "symmetry": "Eg", "relative_intensity": null, "raman_active": true, "kinetic_energy": "S 100%", "motion": "stretches Sm–S"}, {"frequency_cm-1": 235, "symmetry": "A2u (∥ c)", "relative_intensity": 11, "raman_active": false, "kinetic_energy": "S 57%, Sm 36%", "motion": "stretches Sm–S"}, {"frequency_cm-1": 270, "symmetry": "A1g", "relative_intensity": null, "raman_active": true, "kinetic_energy": "S 100%"}]}, "ground_state": {"method": "r²SCAN", "program": "our DFT code", "energy_above_hull_meV_per_atom": 0, "magnetic_order_without_4f_moments": "none"}, "notes_on_the_results": {"notes": ["The Born charges, as means over directions and each element's atoms, are 1.25 for Na, 3.64 for Sm and −2.44 for S. A line's dipole needn't follow from the mean Born charges, since their principal values run from 1.08 to 1.59 for Na, from 2.14 to 4.39 for Sm and from −2.73 to −1.86 for S.", "The remaining notes are on the crystal's structure and ground state.", "Learned potentials relaxed some other structures of this formula and put them higher, and DFT didn't calculate them, so one may still be lower."]}, "run_times": {"this_property": ["Our DFT code, r²SCAN DFPT Γ-point phonons, permittivity and Born charges with their ground state (4 atoms, 108 k-points, 256-point k-mesh for the field's response in a reduced basis, 400-point k-mesh for the sum of the electric susceptibility): 97 s on 4 vCPUs (AMD EPYC)."]}}